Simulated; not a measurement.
{"formula": "Cs3LiCe2Te6", "space_group": "C2/m", "property": "electric field gradients and quadrupole couplings", "method": {"name": "r²SCAN+rVV10", "program": "dft", "known_error": "In our tests on 74 crystals, 83 quadrupole couplings of various elements lay typically 10% from the measured ones, and within 25% four times in five, though small ones can be far off."}, "notes": ["The gradients are for atoms at rest. Vzz is the tensor's principal value of largest size. A coupling is the size of eQVzz/h, for the isotope's tabulated quadrupole moment Q (Stone, IAEA, INDC(NDS)-0833, 2021). A site's number counts its element's sites in the structure's order.", "Spin–orbit coupling is left out, which can move the gradients at and beside Ce and Te. In our tests it moved some heavy elements' by next to nothing, and Bi's in Bi₂Se₃ by over half.", "The remaining notes are on the crystal's structure and ground state.", "r²SCAN leaves the 4f electron of trivalent Ce at the Fermi level, which can make an insulator a metal. A partly filled 4f shell has several states in r²SCAN, and a calculation can end in one that is up to 0.1 eV per atom above the lowest.", "Without spin–orbit coupling, a narrow gap in r²SCAN+rVV10 of a compound of Sb, Te, Hg or Tl can be too wide as well as too narrow.", "With spin–orbit coupling a gap in r²SCAN+rVV10 is usually too narrow, so it needn't be nearer the real one than the gap without."], "caution": "The crystal's structure or ground state is in some doubt; see the notes after the results.", "structure": {"cell": {"a": 7.911, "b": 13.715, "c": 9.153, "beta": 106.57}, "sites": [["Cs", "2a", 0, 0, 0], ["Cs", "4g", 0, 0.34, 0], ["Li", "2d", 0, 0.5, 0.5], ["Ce", "4h", 0, 0.1672, 0.5], ["Te", "4i", 0.2216, 0, 0.6858], ["Te", "8j", 0.235, 0.3284, 0.6911]], "relaxed_in": "r²SCAN+rVV10", "starting_structure": "a calculated one from the Alexandria database"}, "values": {"sites": {"Cs1": {"Vzz_1e21_V_per_m2": -10.5, "asymmetry": 0.08, "isotope": "133Cs", "quadrupole_coupling_size_MHz": 0.868, "highest_NQR_line_MHz": 0.186}, "Cs2": {"Vzz_1e21_V_per_m2": -10.3, "asymmetry": 0.03, "isotope": "133Cs", "quadrupole_coupling_size_MHz": 0.856, "highest_NQR_line_MHz": 0.183}, "Li": {"Vzz_1e21_V_per_m2": 0.016, "asymmetry": 0.67, "Vzz_axis": "at 72° to its shortest bond (to Te)", "isotope": "7Li", "quadrupole_coupling_size_MHz": 0.015, "highest_NQR_line_MHz": 0.008}, "Ce": {"Vzz_1e21_V_per_m2": 3.12, "asymmetry": 0.05}, "Te1": {"Vzz_1e21_V_per_m2": -0.38, "asymmetry": 0.13}, "Te2": {"Vzz_1e21_V_per_m2": 0.47, "asymmetry": 0.6}}}, "ground_state": {"method": "r²SCAN+rVV10", "program": "dft", "energy_above_hull_meV_per_atom": 89, "magnetic_order": "none"}, "notes_on_the_results": {"notes": ["The remaining notes are on the crystal's structure and ground state.", "Its Ce comes out tetravalent, with no moment, which is doubtful in a compound without N, O, F or Cl: in our tests Ce was trivalent in all 30 such compounds that had a gap and a measured structure, though most of their formulas ask for that. So the real crystal, if it exists, may have moments on Ce, and then a narrower gap or none, whatever the method's usual error."]}, "run_times": {"this_property": ["r²SCAN+rVV10 single point with electric field gradients (12 atoms, 100 k-points): 58 s on 16 vCPUs (Intel Xeon)."]}}